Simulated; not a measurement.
{"title": "Co-reactant's ligand exchange, on hydroxylated α-Al₂O₃(0001), with 15.3 bridging OH per nm²: first Ta(NMe₂)₅ binds at O–H and loses NMe₂ as HNMe₂; and in this step H₂O replaces the grafted group's NMe₂ with OH, releasing HNMe₂", "sort": "co-reactant's ligand exchange", "process": "Steps of this sort occur in a co-reactant's half-cycle of atomic layer deposition. These molecules and this surface are one of many combinations that were calculated for comparison, and need not be a working process.", "equation": "O–Ta(NMe₂)₄* + H₂O → O–Ta(NMe₂)₃(OH)* + HNMe₂", "notation": "A star marks what is bound to the surface. The atoms before a grafted atom count the surface's hydrogens that its ligands have taken, and it may be bonded to more. NMe₂ is dimethylamido.", "surface": "hydroxylated α-Al₂O₃(0001), with 15.3 bridging OH per nm², carrying the product of O–H* + Ta(NMe₂)₅ → O–Ta(NMe₂)₄* + HNMe₂. Its Ta atom is bonded to one O of the face's own", "molecules": ["Ta(NMe₂)₅, pentakis(dimethylamido)tantalum (PDMAT)", "H₂O, water", "HNMe₂, dimethylamine"], "series": [{"series": "on several surfaces: first Ta(NMe₂)₅ binds at X–H and loses NMe₂ as HNMe₂; and in this step H₂O replaces the grafted group's NMe₂ with OH, releasing HNMe₂", "what_changes": "the surface", "here": "hydroxylated α-Al₂O₃(0001), with 15.3 bridging OH per nm²"}, {"series": "on hydroxylated α-Al₂O₃(0001), with 15.3 bridging OH per nm²: first TaL₅ binds at O–H and loses L as HL; and in this step H₂O replaces the grafted group's L with OH, releasing HL", "what_changes": "the ligand L", "here": "NMe₂"}], "method": {"slab": "The slab was cut from the bulk crystal, with 4 Al–O₃–Al layers, of which the lowest is held. Each outer Al was replaced by three H. Its back is bare and relaxed. The cell has r²SCAN+rVV10's own lattice constants. For this record DFT relaxed all but the 35 held atoms of the slab's 190 (Al₄₉TaC₈H₄₄N₄O₈₄), in a periodic cell of 12.58 by 12.58 Å at 120° (1.37 nm²) that is 25 Å high. Any DFT that went into making the slab beforehand, as for its lattice constants, was done in our DFT code, another plane-wave PAW code.", "dft": "Plane-wave PAW DFT in VASP 6.6.1, with a cutoff of 500 eV, the Γ point alone, Gaussian smearing of 0.01 eV and a dipole correction. Each gas is one molecule in a box, at the same cutoff. The PAW datasets are VASP's Al, C_GW_new, H_GW, N_GW_new, O_GW_new and Ta_sv_GW, whose projectors are applied in real space on slabs. Structures were converged on r²SCAN+rVV10's own forces, to 0.03 eV/Å unless a doubt says otherwise, by our optimiser, in which a learned potential only chooses the next point. Each energy is then a single point from a fresh start, with its total moment held at a whole number. Where a closed shell on a slab had orbitals that polarise easily, or a narrow gap, a start with opposed moments was tried too, and a triplet if that won, if the gap was narrow or, in r²SCAN+rVV10, if one atom had filled and empty levels close together. A molecule with a small gap was tried at other total moments. Other methods began from r²SCAN+rVV10's moments, and on a slab kept an open shell's total. The lowest state is given, and that search can miss a lower one. The values in HSE06-D3(BJ), rev-vdW-DF2 and RPBE are such single points on r²SCAN+rVV10's structures, and not those methods' own minima or saddles. RPBE has no dispersion term, so can put a state that dispersion binds, as it does a large adsorbed molecule, far too high. Short launches in RPBE start each run, seed its spins, and print the charges of r²SCAN+rVV10's orbitals, which they then hold still. Their energies and forces, of which VASP can warn, aren't used.", "search": "Paths were searched with the potential PET-MAD (PET-MAD-S 1.6, learned from r²SCAN without spin), with D3(BJ) added. From 12 choices of reacting atoms it relaxed 208 poses with the bonds half made, tried to climb from 32 of them to saddles, and drove the bonds from 20 other starts, and found 35 paths, repeats included. The choices were of these sorts: at the grafted Ta, with the molecule's hydrogen going straight to the NMe₂; at the grafted Ta, with the molecule's proton passed on by an OH bonded to two Al. A second learned potential made 166 further searches for saddles and relaxed 200 poses of the adsorbed gas. 5 of the lowest paths were then tried in DFT. The record gives one that runs downhill from the gas if there is one, and otherwise the lowest, preferring those without side reactions. Each saddle has a negative curvature in DFT, and was followed down on both sides. A lower path, or another reaction altogether, may exist. Any barrier between the gas and the path's start wasn't searched for in DFT.", "zero_point_terms": "They are harmonic, from the vibrations of 17 atoms at and around the reacting bonds, with all the others held. Each is for r²SCAN+rVV10's own states, and needn't suit a method whose value is between others. DFT's are from central differences of 0.03 Å, which soften the turning of an X–H, so that a free H₂'s or HF's reads up to about 200i cm⁻¹. "}, "known_errors": ["This sort of step missed our check against measurements. Against 4 measured apparent activation energies, of silanes with silica's OH and of water with Al–CH₃, with zero-point terms added, r²SCAN+rVV10 was off by 0.27 eV on average (31% of their mean size), and too low in 2. On the same structures the error was 0.26 eV (30%) in HSE06-D3(BJ), 0.28 eV (33%) in rev-vdW-DF2, 0.48 eV (56%) in RPBE. Of 5 differences over 0.3 eV between those cases, r²SCAN+rVV10 had the right sign in 3, and was off by 0.45 eV (55%) on average. One reference was measured in supercritical CO₂, and one is our slope through two measured rates. No barrier of a metal precursor, or on a nitride, was checked. As a rough test of energies, one molecule's ligand exchanges in r²SCAN+rVV10 released this share of a whole cycle's measured heat, which includes the film's condensation: 72% for Al₂O₃. These checks, and any counts of repeated searches, are from calculations in our DFT code, another code. On our DFT code's structures for 81 cases, VASP's barriers and energies differed from that code's by a mean 0.016 eV in r²SCAN+rVV10 (1.4% of their mean size), by 0.009 eV or less in HSE06-D3(BJ) and RPBE (under 1%), and by 0.031 eV in rev-vdW-DF2 (3%). In the 38 quickest of 64 cases that were repeated whole, r²SCAN+rVV10's values differed by a median 0.013 eV (1%). But three of those searches ended with another path or site, and had values up to fourfold, or 1.5 eV, apart.", "In 97 random steps of this kind, searched with one potential, a second search with twice the tries found a path more than 0.1 eV lower, or one with no barrier, in 16, where barriers averaged 0.9 eV. Three slower ones hadn't ended, and neither search can find a mechanism that wasn't among its routes.", "In our DFT code, a finer k-mesh moved barriers and reaction energies by under 0.01 eV on average (under 1%), and by 0.17 eV at most.", "Energies are electronic ones, extrapolated to no smearing, with no zero-point, thermal or entropy terms and no spin–orbit coupling. They hold for this slab and coverage, and the slab's size wasn't varied for this case."], "doubts": ["Some of these results are doubtful; see the notes after them."], "reacting_bonds": {"site_and_mechanism": "at the grafted Ta, with the molecule's hydrogen going straight to the NMe₂", "bonds_to_form": ["H192–N174", "Ta154–O191"], "bonds_to_break": ["O191–H192"], "bonds_free_to_break_or_stay": ["Ta154–N174"]}, "outcome": "One saddle was found on the path.", "values": [{"quantity": "barrier", "definition": "The energy of the saddle less that of the adsorbed complex. The path itself starts 0.56 eV above the latter, and no barrier between those two was calculated.", "eV": {"r²SCAN+rVV10": 0.62, "HSE06-D3(BJ)": 0.78, "rev-vdW-DF2": 0.67, "RPBE": 0.72}, "agreement": "The slab's 3 methods with dispersion span 0.16 eV, or 26% of r²SCAN+rVV10's value.", "zero_point_term_to_add_eV": {"r²SCAN+rVV10": -0.04}}, {"quantity": "saddle's energy from the gas", "definition": "The energy of the saddle less that of the reactants apart. It's negative where the saddle lies below the gas's level.", "eV": {"r²SCAN+rVV10": -0.05, "HSE06-D3(BJ)": 0.16, "rev-vdW-DF2": 0.05, "RPBE": 0.54}, "agreement": "The slab's 3 methods with dispersion disagree on the sign, and span 0.21 eV. RPBE, without dispersion, has the opposite sign to r²SCAN+rVV10.", "zero_point_term_to_add_eV": {"r²SCAN+rVV10": 0.05}}, {"quantity": "reverse barrier", "definition": "The energy of the saddle less that of the path's end.", "eV": {"r²SCAN+rVV10": 1.3, "HSE06-D3(BJ)": 1.32, "rev-vdW-DF2": 1.24, "RPBE": 1.41}, "agreement": "The slab's 3 methods with dispersion span 0.08 eV, or 6% of r²SCAN+rVV10's value.", "zero_point_term_to_add_eV": {"r²SCAN+rVV10": -0.11}}, {"quantity": "adsorption energy", "definition": "The energy of the adsorbed complex less that of the reactants apart. It's negative where the gas binds, before it reacts. Only places near the reacting sites were searched.", "eV": {"r²SCAN+rVV10": -0.67, "HSE06-D3(BJ)": -0.62, "rev-vdW-DF2": -0.62, "RPBE": -0.18}, "agreement": "The slab's 3 methods with dispersion agree on the sign, and span 0.05 eV, or 7% of r²SCAN+rVV10's value. RPBE, without dispersion, has the same sign as r²SCAN+rVV10.", "zero_point_term_to_add_eV": {"r²SCAN+rVV10": 0.09}}, {"quantity": "reaction energy", "definition": "The energy of the products apart less that of the reactants apart. It's negative where the step releases energy. The surface after was relaxed from this path's end, and may not be in its lowest form.", "eV": {"r²SCAN+rVV10": -0.87, "HSE06-D3(BJ)": -0.82, "rev-vdW-DF2": -0.8, "RPBE": -1.32}, "agreement": "The slab's 3 methods with dispersion agree on the sign, and span 0.07 eV, or 8% of r²SCAN+rVV10's value. RPBE, without dispersion, has the same sign as r²SCAN+rVV10.", "zero_point_term_to_add_eV": {"r²SCAN+rVV10": 0.08}}, {"quantity": "reaction energy before anything leaves", "definition": "The energy of the path's end less that of the reactants apart.", "eV": {"r²SCAN+rVV10": -1.35, "HSE06-D3(BJ)": -1.16, "rev-vdW-DF2": -1.18, "RPBE": -0.87}, "agreement": "The slab's 3 methods with dispersion agree on the sign, and span 0.19 eV, or 14% of r²SCAN+rVV10's value. RPBE, without dispersion, has the same sign as r²SCAN+rVV10.", "zero_point_term_to_add_eV": {"r²SCAN+rVV10": 0.16}}, {"quantity": "desorption energy of what leaves", "definition": "The energy of the products apart less that of the path's end. It includes the surface's relaxation afterwards, and no barrier to it was searched for.", "eV": {"r²SCAN+rVV10": 0.48, "HSE06-D3(BJ)": 0.35, "rev-vdW-DF2": 0.38, "RPBE": -0.44}, "agreement": "The slab's 3 methods with dispersion agree on the sign, and span 0.13 eV, or 27% of r²SCAN+rVV10's value. RPBE, without dispersion, has the opposite sign to r²SCAN+rVV10.", "zero_point_term_to_add_eV": {"r²SCAN+rVV10": -0.08}}], "rate_constants": {"about": "log₁₀ of rates in s⁻¹ over one saddle at one site, by harmonic transition-state theory. Each takes its method's energies, and r²SCAN+rVV10's quantum vibrations of the atoms that the zero-point terms cover, with those under 50 cm⁻¹ raised to that. The spread is that of the methods with dispersion. It isn't the whole error, since tunnelling, other paths, anharmonic motion and the other atoms' entropy are left out. None is given where a barrier is too low for the theory, or from a molecule that the method binds by under 3kT. They haven't been checked against measurements, and aren't rates of growth or etching.", "tables": [{"of": "From the gas over the saddle. It's for a free site and an ideal gas at 1 Torr, and holds while adsorbed molecules mostly desorb again. None is given where they would mostly fill the site.", "rates": [{"celsius": 100, "log10_per_second": {"r²SCAN+rVV10": 1.9, "HSE06-D3(BJ)": -0.9, "rev-vdW-DF2": 0.6, "RPBE": -6.0}, "spread_in_decades": 2.8}, {"celsius": 200, "log10_per_second": {"r²SCAN+rVV10": 1.8, "HSE06-D3(BJ)": -0.4, "rev-vdW-DF2": 0.7, "RPBE": -4.5}, "spread_in_decades": 2.2}, {"celsius": 300, "log10_per_second": {"r²SCAN+rVV10": 1.7, "HSE06-D3(BJ)": -0.1, "rev-vdW-DF2": 0.8, "RPBE": -3.4}, "spread_in_decades": 1.8}, {"celsius": 400, "log10_per_second": {"r²SCAN+rVV10": 1.7, "HSE06-D3(BJ)": 0.1, "rev-vdW-DF2": 0.9, "RPBE": -2.7}, "spread_in_decades": 1.6}]}, {"of": "From the adsorbed complex over the saddle. The molecule can desorb instead, so this doesn't rank gases by how readily they react.", "rates": [{"celsius": 100, "log10_per_second": {"r²SCAN+rVV10": 4.1, "HSE06-D3(BJ)": 2.0, "rev-vdW-DF2": 3.5, "RPBE": null}, "spread_in_decades": 2.1}, {"celsius": 200, "log10_per_second": {"r²SCAN+rVV10": 5.7, "HSE06-D3(BJ)": 4.1, "rev-vdW-DF2": 5.2, "RPBE": null}, "spread_in_decades": 1.6}, {"celsius": 300, "log10_per_second": {"r²SCAN+rVV10": 6.7, "HSE06-D3(BJ)": 5.4, "rev-vdW-DF2": 6.3, "RPBE": null}, "spread_in_decades": 1.3}, {"celsius": 400, "log10_per_second": {"r²SCAN+rVV10": 7.4, "HSE06-D3(BJ)": 6.3, "rev-vdW-DF2": 7.1, "RPBE": null}, "spread_in_decades": 1.1}]}, {"of": "Backwards from the path's end over the saddle. The molecule can desorb instead, so this doesn't rank gases by how readily they react.", "rates": [{"celsius": 100, "log10_per_second": {"r²SCAN+rVV10": -3.8, "HSE06-D3(BJ)": -4.1, "rev-vdW-DF2": -2.9, "RPBE": null}, "spread_in_decades": 1.2}, {"celsius": 200, "log10_per_second": {"r²SCAN+rVV10": -0.4, "HSE06-D3(BJ)": -0.6, "rev-vdW-DF2": 0.3, "RPBE": null}, "spread_in_decades": 0.9}, {"celsius": 300, "log10_per_second": {"r²SCAN+rVV10": 1.8, "HSE06-D3(BJ)": 1.6, "rev-vdW-DF2": 2.4, "RPBE": null}, "spread_in_decades": 0.8}, {"celsius": 400, "log10_per_second": {"r²SCAN+rVV10": 3.4, "HSE06-D3(BJ)": 3.2, "rev-vdW-DF2": 3.8, "RPBE": null}, "spread_in_decades": 0.6}]}]}, "notes": ["A separate search over sites and conformers found no product of this equation alone that lies more than 0.05 eV below this path's.", "HSE06-D3(BJ)'s exact exchange is on VASP's coarser grid (PRECFOCK = Fast). "], "states": {"about": "All of these are r²SCAN+rVV10's, unless a key names another method. An atom's number is its place in the cell, and a bonded neighbour is any atom within about 1.3 times the sum of the covalent radii, which at a saddle can be a mere contact. Energies count from the surface before the step, with any arriving gas far away. An imaginary wavenumber is from DFT's curvature along a direction that the optimiser's model gave, so its size is roughly a lower limit. Stiff vibrations are the harmonic ones above 1300 cm⁻¹, of the atoms around the reacting bonds alone. A slab's gap and edges are those of the whole thin slab at its k-points, surface states and underside included, so they aren't the material's own. Where a molecule has no bound empty level, its LUMO is a state of its box. The dipole is the whole cell's, and is positive where its positive end is on top. Bader's charges are from VASP's smooth valence density, in basins that critic2 found, and in tests lay up to 0.23 e from those of our DFT code (about 6% of Si's, and 10% of H's). ", "in_order": [{"state": "the surface before the step", "is": "a minimum", "lengths_Å": {"Ta154–N174": 1.99}, "bonded_neighbours_Å": {"Ta154": "O128 1.87, N174 1.99, N183 2.01, N165 2.12, N156 2.12", "N174": "C173 1.44, C175 1.45, Ta154 1.99"}, "bader_charges_e": {"Ta154": 2.63, "N174": -1.25}, "gap_eV": {"r²SCAN+rVV10": 3.22, "HSE06-D3(BJ)": 4.08}, "band_edges_from_the_vacuum_eV": {"r²SCAN+rVV10": {"highest_filled": -4.37, "lowest_empty": -1.15}, "HSE06-D3(BJ)": {"highest_filled": -4.94, "lowest_empty": -0.86}}, "dipole_e_Å": 0.75}, {"state": "the arriving gas", "is": "a molecule of H₂O", "lengths_Å": {"O191–H192": 0.96}, "stiff_vibrations_per_cm": [1629, 3778, 3882], "bonded_neighbours_Å": {"O191": "H192 0.96, H193 0.96", "H192": "O191 0.96"}, "bader_charges_e": {"O191": -1.25, "H192": 0.62}, "homo_lumo_gap_eV": {"r²SCAN+rVV10": 7.19, "HSE06-D3(BJ)": 7.95}}, {"state": "the adsorbed complex", "is": "a minimum off the path, the lowest that was found with the gas whole, which may lie at another site", "energy_eV": -0.67, "lengths_Å": {"O191–H192": 0.96, "H193–O133": 1.69, "O191–H146": 1.89}, "bonded_neighbours_Å": {"O133": "H149 0.98, Al107 1.83, Al105 1.96", "H146": "O126 0.97", "O191": "H192 0.96, H193 1.00", "H192": "O191 0.96", "H193": "O191 1.00"}, "bader_charges_e": {"O133": -1.51, "H146": 0.67, "O191": -1.33, "H192": 0.62, "H193": 0.69, "sum over the atoms from the gas": -0.02}, "gap_eV": {"r²SCAN+rVV10": 3.22, "HSE06-D3(BJ)": 4.08}, "dipole_e_Å": 0.78}, {"state": "the path's start", "is": "a minimum", "energy_eV": -0.11, "lengths_Å": {"H192–N174": 2.34, "Ta154–O191": 2.22, "O191–H192": 0.97, "Ta154–N174": 2.12}}, {"state": "the saddle", "is": "a saddle", "energy_eV": -0.05, "lengths_Å": {"H192–N174": 1.6, "Ta154–O191": 2.19, "O191–H192": 1.05, "Ta154–N174": 2.26}, "angles_deg": {"O191–H192–N174": 134, "Ta154–N174–H192": 71, "H192–O191–Ta154": 82, "N174–Ta154–O191": 67}, "imaginary_wavenumber_per_cm": 274, "bonded_neighbours_Å": {"Ta154": "O128 1.90, O191 2.19, N183 1.99, N165 2.10, N156 2.14, N174 2.26", "N174": "C175 1.45, C173 1.46, Ta154 2.26", "O191": "H193 0.99, H192 1.05, Ta154 2.19", "H192": "O191 1.05"}, "bader_charges_e": {"Ta154": 2.74, "N174": -1.27, "O191": -1.34, "H192": 0.64}, "gap_eV": {"r²SCAN+rVV10": 2.61, "HSE06-D3(BJ)": 3.59}, "dipole_e_Å": 0.47}, {"state": "the path's end", "is": "a minimum", "energy_eV": -1.35, "lengths_Å": {"H192–N174": 1.02, "Ta154–O191": 1.95, "O191–H192": 2.15, "Ta154–N174": 2.63}, "bonded_neighbours_Å": {"Ta154": "O128 1.87, O191 1.95, N183 2.04, N165 2.11, N156 2.13, N174 2.63", "N174": "H192 1.02, C175 1.46, C173 1.46, Ta154 2.63", "O191": "H193 0.98, Ta154 1.95", "H192": "N174 1.02"}, "bader_charges_e": {"Ta154": 2.75, "N174": -1.17, "O191": -1.28, "H192": 0.45}, "gap_eV": {"r²SCAN+rVV10": 3.36, "HSE06-D3(BJ)": 4.28}, "dipole_e_Å": 0.81}, {"state": "the surface after the step", "is": "a minimum", "lengths_Å": {"Ta154–O191": 1.93}, "stiff_vibrations_per_cm": [3466], "bonded_neighbours_Å": {"Ta154": "O128 1.88, O191 1.93, N183 2.00, N165 2.09, N156 2.10", "O191": "H193 0.98, Ta154 1.93"}, "bader_charges_e": {"Ta154": 2.7, "O191": -1.24}, "gap_eV": {"r²SCAN+rVV10": 3.56, "HSE06-D3(BJ)": 4.48}, "band_edges_from_the_vacuum_eV": {"r²SCAN+rVV10": {"highest_filled": -4.87, "lowest_empty": -1.32}, "HSE06-D3(BJ)": {"highest_filled": -5.47, "lowest_empty": -0.99}}, "dipole_e_Å": 0.63}, {"state": "the leaving gas", "is": "a molecule of C₂H₇N", "lengths_Å": {"H192–N174": 1.01}, "bonded_neighbours_Å": {"N174": "H192 1.01, C175 1.45, C173 1.45", "H192": "N174 1.01"}, "bader_charges_e": {"N174": -1.14, "H192": 0.39}, "homo_lumo_gap_eV": {"r²SCAN+rVV10": 5.11, "HSE06-D3(BJ)": 5.58}}]}, "structures": {"about": "Positions in Å of the reacting groups and the atoms that hold them, with the vacuum along +z. The slab is periodic in its plane, so two bonded atoms may be printed a cell apart. The minima and saddles are r²SCAN+rVV10's.", "the path's start": "O128 3.25 4.38 13.27; Ta154 3.49 4.64 15.18; N156 1.88 6.08 15.16; N165 5.38 3.70 15.28; C173 5.05 5.49 17.87; N174 3.80 5.35 17.15; C175 2.72 5.57 18.09; H176 5.89 5.62 17.21; H177 5.27 4.62 18.52; H178 5.02 6.36 18.55; H179 2.72 6.60 18.50; H180 1.75 5.38 17.63; H181 2.81 4.90 18.96; N183 2.46 3.09 15.91; O191 4.76 6.43 14.84; H192 4.58 6.96 15.63; H193 4.59 6.97 13.99", "the saddle": "O128 3.24 4.38 13.23; Ta154 3.45 4.59 15.11; N156 1.97 6.13 15.17; N165 5.18 3.41 15.31; C173 5.18 5.31 17.85; N174 3.96 5.54 17.09; C175 2.92 5.87 18.05; H176 6.07 5.39 17.22; H177 5.20 4.31 18.34; H178 5.29 6.05 18.66; H179 3.10 6.84 18.54; H180 1.94 5.90 17.58; H181 2.87 5.12 18.86; N183 2.30 3.18 15.91; O191 4.89 6.23 14.93; H192 4.54 6.45 15.90; H193 4.71 6.89 14.21", "the path's end": "O128 3.24 4.41 13.17; Ta154 3.53 4.69 14.99; N156 1.95 6.11 15.23; N165 5.28 3.56 15.32; C173 5.10 5.46 18.14; N174 3.82 5.61 17.44; C175 2.71 5.63 18.39; H176 5.91 5.69 17.45; H177 5.22 4.43 18.48; H178 5.17 6.12 19.01; H179 2.75 6.50 19.05; H180 1.76 5.62 17.86; H181 2.75 4.73 19.02; N183 2.50 3.19 15.92; O191 4.75 6.22 15.03; H192 3.85 6.51 16.96; H193 4.73 6.78 14.23"}, "notes_on_the_results": {"doubts": ["The path's start lies 0.56 eV above the adsorbed complex. No path up to it was converged, so a higher saddle may lie there. Or a much easier way may start from that complex."]}, "run_times": ["search for the lowest product with the learned potential PET-MAD and D3(BJ), 2 runs (193 to 200 atoms): 911 to 1,475 s each on 16 vCPUs (AMD EPYC, Intel Xeon).", "first guesses at the step's saddles with the learned potential PET-MAD and D3(BJ), 2 runs (193 to 200 atoms): 965 to 1,246 s each on 16 vCPUs (AMD EPYC).", "relaxations with a learned potential, and not DFT, 3 runs (183 to 193 atoms): 47 to 94 s each on one shared H100.", "checks of the proposed structures with the learned potential PET-MAD and D3(BJ), 3 runs (193 to 200 atoms): 93 to 711 s each on 8 vCPUs (AMD EPYC, Intel Xeon).", "r²SCAN+rVV10 relaxation in VASP, with the learned potential PET-MAD choosing the steps, 15 runs (154 to 193 atoms): 487 to 2,068 s each on 32 vCPUs (AMD EPYC, Intel Xeon).", "r²SCAN+rVV10 single point in VASP, after a rough start in RPBE, 18 runs (154 to 193 atoms): 377 to 2,301 s each on 32 vCPUs (AMD EPYC, Intel Xeon).", "r²SCAN+rVV10 relaxation of a molecule in VASP, with the learned potential PET-MAD choosing the steps, 4 runs (3 to 46 atoms): 92 to 4,478 s each on 8 vCPUs (AMD EPYC, Intel Xeon).", "r²SCAN+rVV10 single point of a molecule in VASP, after a rough start in RPBE, 4 runs (3 to 46 atoms): 86 to 8,019 s each on 8 vCPUs (AMD EPYC, Intel Xeon).", "relaxations with the learned potential PET-MAD and D3(BJ), 2 runs (183 to 190 atoms): 441 to 604 s each on 16 vCPUs (AMD EPYC).", "search for the step's paths with the learned potential PET-MAD and D3(BJ) (193 atoms): 8,612 s on 16 vCPUs (AMD EPYC).", "searches for saddles and their ends with a learned potential, and not DFT, 3 runs (193 atoms): 26 to 484 s each on one shared H100.", "turning groups about their bonds, with no energies: 5 s on 4 vCPUs (Intel Xeon).", "r²SCAN+rVV10 search for saddles and their ends in VASP, with the learned potential PET-MAD choosing the steps (193 atoms): 7,128 s on 32 vCPUs (Intel Xeon).", "rev-vdW-DF2 single point of a molecule in VASP, after a rough start in RPBE, 2 runs (3 to 10 atoms): 31 to 67 s each on 8 vCPUs (AMD EPYC).", "RPBE single point of a molecule in VASP, after a rough start in RPBE, 2 runs (3 to 10 atoms): 17 to 34 s each on 8 vCPUs (AMD EPYC).", "HSE06-D3(BJ) single point of a molecule in VASP, after a rough start in RPBE, 2 runs (3 to 10 atoms): 25 to 32 s each on 8 vCPUs (AMD EPYC, Intel Xeon).", "rev-vdW-DF2 single point in VASP, after a rough start in RPBE, 5 runs (183 to 193 atoms): 844 to 1,451 s each on 16 vCPUs (AMD EPYC, Intel Xeon).", "RPBE single point in VASP, after a rough start in RPBE, 5 runs (183 to 193 atoms): 584 to 1,144 s each on 16 vCPUs (AMD EPYC, Intel Xeon).", "HSE06-D3(BJ) single point in VASP, after a rough start in RPBE, 5 runs (183 to 193 atoms): 3,351 to 6,507 s each on 32 vCPUs (AMD EPYC, Intel Xeon).", "r²SCAN+rVV10 force constants by finite differences in VASP, 5 runs (183 to 193 atoms): 3,770 to 19,351 s each on 32 vCPUs (AMD EPYC).", "r²SCAN+rVV10 force constants by finite differences in VASP, 2 runs (3 to 10 atoms): 363 to 2,444 s each on 8 vCPUs (AMD EPYC)."]}